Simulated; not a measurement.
{"formula": "YBi2IrO8", "space_group": "Cmmm", "property": "altermagnetism and spin splitting", "method": {"name": "r²SCAN", "program": "dft", "known_error": "Its classing of a given order agreed with a second analysis for all 137 antiferromagnets in our tests, so it is as sure as the calculated order and structure."}, "notes": ["These values belong to the calculated collinear order, which may well not be the real one, and another order would have others.", "The values leave out spin–orbit coupling.", "The remaining notes are on the crystal's structure and ground state.", "Without a U, r²SCAN can turn an insulating oxide or halide with moments into a metal.", "The magnetic orders were compared without spin–orbit coupling, which is strong on Ir, and can change which is lowest.", "r²SCAN can give a metal moments that are too large, or that the real one lacks, and can choose the wrong order."], "values": {"is_altermagnet": false, "largest_spin_moment_within_a_sphere_μB": 0.74}, "structure": {"cell": {"a": 7.023, "b": 7.095, "c": 6.79}, "sites": [["Y", "2a", 0, 0, 0], ["Bi", "4l", 0, 0.5, 0.2549], ["Ir", "2d", 0, 0, 0.5], ["O", "4i", 0, 0.3151, 0], ["O", "4j", 0, 0.2676, 0.5], ["O", "8o", 0.1832, 0, 0.2772]], "relaxed_in": "r²SCAN", "starting_structure": "a calculated one from the Alexandria database"}, "ground_state": {"method": "r²SCAN", "program": "dft", "energy_above_hull_meV_per_atom": 100, "magnetic_order": "antiferromagnetic"}, "notes_on_the_results": {"notes": ["In the calculated order, spins are opposed in all of the Ir–Ir pairs at 4.99 Å and in all at 6.79 Å. The real crystal's pattern can be another.", "It isn't an altermagnet, since a translation takes one spin's atoms to the other's, which makes the two spins' bands the same at every k-point. None of the orders that were searched is one.", "The remaining notes are on the crystal's structure and ground state.", "The crystal's relaxation began in space group P2/m with 12 atoms in the primitive cell, and ended within 0.03 Å of the higher symmetry of space group Cmmm.", "Spin–orbit coupling takes the ground state's density of states at the Fermi level from 0.21 to 0.26 per eV per atom."]}}